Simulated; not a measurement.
{"formula": "Sr4Ca5", "space_group": "I4/mmm", "property": "surface energy and work function", "of": {"face": "(1 0 1)", "termination": "half a plane of Sr2Ca, with SrCa2 at 1.75 Å beneath it as cut"}, "method": {"name": "r²SCAN on a slab", "program": "dft", "known_error": "In our r²SCAN tests on four faces of Fe and Ni, work functions were 0.25 to 1.0 eV too low, and Fe's mean surface energy matched measurement; other magnets' are untested."}, "notes": ["The slab was started in the crystal's magnetic order, and no other was tried at the face.", "The surface stress is rough: in our test on one face of a metal, it went from 0.8 to 1.9 N/m with the mesh and the thickness.", "The cut leaves half of one plane on each side, and a face that ends in a whole plane can have very different values.", "The cut breaks 13.2 Sr–Ca (3.99 to 4.14 Å), 7.2 Ca–Ca (4.07 to 4.19 Å) and 4.8 Sr–Sr (4.21 Å) bonds per nm², for the two new faces together.", "The slab is bare and stoichiometric. A learned potential (PET-OMat) chose its cut and starting positions, from which r²SCAN relaxed it. A reconstruction may have been missed, and no other thickness was tried."], "caution": "The crystal's structure or ground state is in some doubt; see the notes after the results.", "values": {"surface_energy_J_per_m2": 0.46, "work_function_eV": 2.71, "tensile_surface_stress_averaged_over_directions_N_per_m": 0.2, "outer_atoms_move_out_from_slab_middle_A": {"Ca": -0.3, "Sr": -0.09}}, "structure": {"cell": {"a": 12.277, "c": 5.836}, "sites": [["Sr", "8i", 0.3252, 0, 0], ["Ca", "2a", 0, 0, 0], ["Ca", "8h", 0.3367, 0.3367, 0]], "relaxed_in": "r²SCAN", "starting_structure": "a calculated one from the Alexandria database", "slab": {"atoms": 36, "thickness_A": 10.5, "surface_cell": {"a": 12.28, "b": 13.59, "gamma": 90.0}}}, "ground_state": {"method": "r²SCAN", "program": "dft", "energy_above_hull_meV_per_atom": 26, "magnetic_order": "ferromagnetic", "kind_of_order_is_decided_in_this_method": false}, "notes_on_the_results": {"notes": ["Another cut of this face gives 0.46 J/m².", "The remaining notes are on the crystal's structure and ground state.", "The magnetic order is undecided, since the lowest states are too close to rank with confidence. DFT often gives a metal weak moments that the real one lacks, so this one's may not be real."]}, "run_times": {"this_property": ["The learned potential PET-OMat, first guess at the structure, which DFT may not use (9 atoms): 6 s on 4 vCPUs (Intel Xeon).", "The learned potential PET-OMat, screening and relaxations of candidate slabs, 4 runs (at most 96 atoms): from 21 s (1 face) to 89 s (13 faces) on 16 vCPUs, summing to 3.2 min.", "r²SCAN relaxation in a fixed cell, 6 runs (spin-polarised, cell with vacuum): from 2.7 min (18 atoms, 21 k-points, 4 steps) to 11 min (36 atoms, 12 k-points, 5 steps) on 16 vCPUs (Intel Xeon), summing to 37 min.", "r²SCAN single point, 16 runs: from 45 s (9 atoms, 480 k-points) to 20 min (36 atoms, 20 k-points, spin-polarised, cell with vacuum) on 16 vCPUs, summing to 2.1 h.", "Together these used 44 vCPU-hours.", "These runs were for 5 cuts of its faces together."]}}